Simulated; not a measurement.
{"formula": "C13H13OP", "space_group": "Pc", "property": "Bader charges", "method": {"name": "r²SCAN+rVV10, with Bader's analysis of the density", "program": "our DFT code", "known_error": "In our tests on over 100 crystals, our DFT code's and VASP's mean charges of an element differed by 0.01 e in the median, and by about 0.3 e at most, in perchlorates, where our DFT code's match a calculation with all the electrons."}, "notes": ["Sites are numbered by element in the order of the structure's list, and are given only where an element's atoms differ by 0.05 e or more.", "A Bader charge is not an oxidation state: in a salt it's usually smaller, and in an alloy it also counts how the atoms share the space.", "Our own script averages the atoms' charges, and gives any maximum of the density on a bond between two like atoms of a non-metal or metalloid to those atoms.", "The remaining notes are on the crystal's structure and ground state.", "In a crystal of molecules, the gap in r²SCAN+rVV10 was typically 35 to 45% narrower than by G₀W₀ in our tests."], "values": {"mean_charges_e": {"C": -0.14, "H": 0.02, "P": 3.15, "O": -1.52}, "charges_of_unlike_sites_e": {"C1": -0.03, "C2": -0.04, "C3": -0.05, "C4": -0.05, "C5": -0.04, "C6": -0.05, "C7": -0.04, "C8": -0.04, "C9": -0.03, "C10": -0.72, "C11": -0.7, "C12": -0.05, "C13": -0.03, "H1": 0.05, "H2": 0.05, "H3": 0.05, "H4": 0.02, "H5": 0.04, "H6": 0.05, "H7": 0.06, "H8": 0.07, "H9": 0.11, "H10": 0.11, "H11": -0.55, "H12": 0.08, "H13": 0.07}, "mean_basin_volumes_Å3": {"C": 11.5, "H": 6.6, "P": 5.5, "O": 19.0}}, "structure": {"cell": {"a": 12.771, "b": 5.603, "c": 7.744, "beta": 108.87}, "sites": [["C", "2a", 0, 0.02, 0], ["C", "2a", 0.0185, 0.4025, 0.8701], ["C", "2a", 0.0638, 0.1846, 0.9437], ["C", "2a", 0.278, 0.2756, 0.6867], ["C", "2a", 0.3302, 0.446, 0.6124], ["C", "2a", 0.335, 0.0709, 0.7664], ["C", "2a", 0.4392, 0.414, 0.6188], ["C", "2a", 0.4441, 0.0386, 0.7725], ["C", "2a", 0.4974, 0.21, 0.7], ["C", "2a", 0.6164, 0.1774, 0.7138], ["C", "2a", 0.8454, 0.2899, 0.9105], ["C", "2a", 0.8908, 0.0709, 0.9834], ["C", "2a", 0.9093, 0.4552, 0.8541], ["H", "2a", 0.035, 0.1497, 0.5565], ["H", "2a", 0.0677, 0.4681, 0.3256], ["H", "2a", 0.1488, 0.1404, 0.9569], ["H", "2a", 0.1934, 0.3046, 0.6833], ["H", "2a", 0.2867, 0.3939, 0.0505], ["H", "2a", 0.2955, 0.0642, 0.3249], ["H", "2a", 0.4793, 0.4516, 0.0609], ["H", "2a", 0.4882, 0.1225, 0.3318], ["H", "2a", 0.6326, 0.2276, 0.5878], ["H", "2a", 0.6435, -0.0069, 0.7493], ["H", "2a", 0.6919, 0.2747, 0.0528], ["H", "2a", 0.8412, 0.0597, 0.5263], ["H", "2a", 0.8737, 0.3739, 0.3004], ["P", "2a", 0.7051, 0.3661, 0.8906], ["O", "2a", 0.6828, 0.3721, 0.3656]], "relaxed_in": "r²SCAN+rVV10", "starting_structure": "a measured one from the Crystallography Open Database"}, "ground_state": {"method": "r²SCAN+rVV10", "program": "our DFT code", "energy_above_hull_meV_per_atom": 141, "magnetic_order": "none"}, "notes_on_the_results": {"notes": ["The remaining notes are on the crystal's structure and ground state.", "Its volume ends 8% smaller than in the measured structure from which it began. The calculation leaves out thermal and zero-point expansion."]}, "run_times": {"this_property": ["Our DFT code, r²SCAN+rVV10 single point with Bader charges (56 atoms, 80 k-points): 34 s on 16 vCPUs (AMD EPYC)."]}}